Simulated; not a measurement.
{"formula": "SrYRh6B4", "space_group": "Pmmm", "property": "Bader charges", "method": {"name": "r²SCAN, with Bader's analysis of the density", "program": "our DFT code", "known_error": "In our tests on over 100 crystals, our DFT code's and VASP's mean charges of an element differed by 0.01 e in the median, and by about 0.3 e at most, in perchlorates, where our DFT code's match a calculation with all the electrons."}, "notes": ["A Bader charge is not an oxidation state: in a salt it's usually smaller, and in an alloy it also counts how the atoms share the space.", "Our own script averages the atoms' charges, and gives any maximum of the density on a bond between two like atoms of a non-metal or metalloid to those atoms.", "Electrons between the atoms, as in an electride, count as an atom's unless the density has a maximum there."], "caution": "The crystal's structure or ground state is in some doubt; see the notes after the results.", "structure": {"cell": {"a": 2.948, "b": 5.585, "c": 9.67}, "sites": [["Sr", "1a", 0, 0, 0], ["Y", "1g", 0, 0.5, 0.5], ["Rh", "1d", 0.5, 0, 0.5], ["Rh", "1f", 0.5, 0.5, 0], ["Rh", "4v", 0.5, 0.2551, 0.2574], ["B", "2q", 0, 0, 0.3325], ["B", "2r", 0, 0.5, 0.166]], "relaxed_in": "r²SCAN", "starting_structure": "a calculated one, made by putting other elements into a structure from the Materials Project or the Crystallography Open Database and relaxing it with the learned potential PET-OMat"}, "values": {"mean_charges_e": {"Sr": 1.32, "Y": 1.64, "Rh": -0.44, "B": -0.08}, "mean_basin_volumes_Å3": {"Sr": 15.7, "Y": 14.2, "Rh": 16.4, "B": 7.8}}, "ground_state": {"method": "r²SCAN", "program": "our DFT code", "energy_above_hull_meV_per_atom": 22, "magnetic_order": "ferromagnetic", "kind_of_order_is_decided_in_this_method": false}, "notes_on_the_results": {"notes": ["The remaining notes are on the crystal's structure and ground state.", "The magnetic order is undecided, since no order with opposed spins was tried. DFT often gives a metal weak moments that the real one lacks, so this one's may not be real."]}, "run_times": {"this_property": ["Our DFT code, r²SCAN single point with Bader charges (12 atoms, 546 k-points, spin-polarised): 36 s on 16 vCPUs (AMD EPYC)."]}}